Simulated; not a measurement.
{"formula": "Sr2CdPuO6", "space_group": "P2_1/c", "property": "effective masses", "method": {"name": "r²SCAN without spin–orbit coupling or phonons, as the bare bands' conductivity masses, averaged over each edge's carriers at 300 K", "program": "The DFT code and BoltzTraP2 26.3.1"}, "notes": ["A carrier's mass is the harmonic mean over directions.", "The distance to the next band is the least at one k-point, among the states within 0.1 eV of the edge.", "The moments are held in their order, which a real crystal may have lost at 300 K. Another order, even of nearly the same energy, can halve or double a heavy mass.", "Values are capped at 50 mₑ. A heavier mass is only rough, and the interpolation's noise can make it far too light.", "In reality an actinide's 5f bands are much changed by spin–orbit coupling and by correlation, which are left out, so the figures for any edge that is made of them are only a rough guide.", "The remaining notes are on the crystal's structure and ground state.", "A partly filled 5f shell has several states in r²SCAN, and a calculation can end in one that is up to 0.1 eV per atom above the lowest, with another gap and another ranking of the magnetic orders.", "r²SCAN puts the filled 5f levels of plutonium too high and the empty ones too low, so the real gap may be much wider than r²SCAN's, as it was by 1.5 to 2 eV in our tests of three dioxides.", "r²SCAN can choose the wrong magnetic order, or give one to a crystal that really has none."], "caution": "Some of these results are doubtful; see the notes after them.", "structure": {"cell": {"a": 5.877, "b": 6.021, "c": 10.203, "beta": 125.2}, "sites": [["Sr", "4e", 0.2382, 0.0493, 0.7487], ["Cd", "2a", 0, 0, 0], ["Pu", "2d", 0.5, 0, 0.5], ["O", "4e", 0.1706, 0.1874, 0.4554], ["O", "4e", 0.2575, 0.7185, 0.4459], ["O", "4e", 0.3596, 0.0363, 0.2632]], "relaxed_in": "r²SCAN", "starting_structure": "a calculated one from the Alexandria database"}, "values": {"electron_mass_mₑ": 13, "electron_masses_by_direction_mₑ": {"along c": 8.4, "along b": 8.7, "normal to the bc plane": "over 50"}, "electron_density_of_states_mass_mₑ": 8.0, "effective_density_of_conduction_states_at_300_K_per_cm3": 5.7e+20, "distance_to_the_next_conduction_band_of_its_spin_eV": 0.0, "hole_mass_mₑ": 11, "hole_masses_by_direction_mₑ": {"along b": 4.5, "along c": 24, "normal to the bc plane": "over 50"}, "hole_density_of_states_mass_mₑ": 9.3, "effective_density_of_valence_states_at_300_K_per_cm3": 7.1e+20, "distance_to_the_next_valence_band_of_its_spin_eV": 0.0}, "ground_state": {"method": "r²SCAN", "program": "dft", "energy_above_hull_meV_per_atom": 10, "magnetic_order": "antiferromagnetic"}, "notes_on_the_results": {"notes": ["Electrons: 8.44 mₑ along c, 8.71 along b and 160 normal to the bc plane, with a harmonic mean of 12.5. Their density-of-states mass, with all bands and valleys, is 8.01 mₑ. At the edge's own wavevector, the next band of its spin lies 0.10 eV higher. Among the states within 0.1 eV of the edge, that vertical distance falls to zero.", "Holes: 4.48 mₑ along b, 24.2 along c and 350 normal to the bc plane, with a harmonic mean of 11.2. Their density-of-states mass, with all bands and valleys, is 9.28 mₑ. At the edge's own wavevector, the next band of its spin lies 0.06 eV lower. Among the states within 0.1 eV of the edge, that vertical distance falls to zero.", "The gap of these bands, 0.83 eV, is well under HSE06's, 2.66, so their edges may be other states than the real ones, or have other shapes.", "The magnetic cell is twice as large as the crystal's primitive cell. That folds the bands, so the next band can be the same one, brought from another wavevector.", "The remaining notes are on the crystal's structure and ground state.", "The ground state's moments on plutonium are the spins alone, without the orbital moments that spin–orbit coupling brings. The real moments on plutonium, and their order, may be quite different, or they may vanish.", "The ground state's band edges weren't searched for again with spin–orbit coupling, so its gap with that may be too wide.", "The moments vanish in a run with spin–orbit coupling, so the magnetic order that is given may exist only without it."], "on_the_method": {"known_error": "We have no test on magnets or on bands as narrow as its electrons' and holes', whose masses depend strongly on the functional, and whose real carriers often hop as small polarons."}}, "run_times": {"this_property": ["r²SCAN single point with band energies, 7 runs (40 atoms, 72 k-points, spin-polarised): from 3.9 min (bands at 6 k-points) to 13 min (bands at 160 k-points) on 16 vCPUs (Intel Xeon), summing to 57 min.", "BoltzTraP2, band interpolation and Boltzmann transport (40 atoms, 16 bands, 120 irreducible k-points): 5 s on 4 vCPUs (AMD EPYC).", "Together these used 15 vCPU-hours."]}}